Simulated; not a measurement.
{"formula": "Ca3GeO4Cl2", "space_group": "Pnma", "property": "effective masses", "method": {"name": "r²SCAN without spin–orbit coupling or phonons, as the bare bands' conductivity masses, averaged over each edge's carriers at 300 K", "program": "The DFT code and BoltzTraP2 26.3.1", "known_error": "In our tests against HSE06 with spin–orbit coupling, r²SCAN's mean masses were 8% off for the electrons of 12 semiconductors and 13% off for the holes of nine, which were mostly too light."}, "notes": ["A carrier's mass is the harmonic mean over directions.", "The distance to the next band is the least at one k-point, among the states within 0.1 eV of the edge.", "The remaining notes are on the crystal's structure and ground state.", "The gap in r²SCAN is typically 20 to 30% too narrow, by our tests."], "structure": {"cell": {"a": 11.614, "b": 10.354, "c": 5.721}, "sites": [["Ca", "4c", 0.0395, 0.25, 0.1006], ["Ca", "8d", 0.165, 0.5807, 0.3831], ["Ge", "4c", 0.2781, 0.25, 0.3216], ["O", "4c", 0.3353, 0.25, 0.6046], ["O", "4c", 0.3973, 0.25, 0.1275], ["O", "8d", 0.1963, 0.1177, 0.222], ["Cl", "8d", 0.0713, 0.0676, 0.7474]], "relaxed_in": "r²SCAN", "starting_structure": "a measured one from the Crystallography Open Database"}, "values": {"electron_mass_mₑ": 0.47, "electron_masses_by_direction_mₑ": {"along a": 0.45, "along c": 0.46, "along b": 0.5}, "electron_density_of_states_mass_mₑ": 0.46, "effective_density_of_conduction_states_at_300_K_per_cm3": 7.9e+18, "conduction_bottom_at": "Γ", "distance_to_the_next_conduction_band_eV": 0.9, "hole_mass_mₑ": 2.4, "hole_masses_by_direction_mₑ": {"along b": 1.5, "along c": 2.9, "along a": 4.3}, "hole_density_of_states_mass_mₑ": 2.2, "effective_density_of_valence_states_at_300_K_per_cm3": 8.4e+19, "valence_top_at": "Γ", "distance_to_the_next_valence_band_eV": 0.0}, "ground_state": {"method": "r²SCAN", "program": "dft", "energy_above_hull_meV_per_atom": 4, "magnetic_order": "none"}, "run_times": {"this_property": ["r²SCAN single point with band energies, 6 runs (40 atoms, 16 k-points): from 15 s (bands at 13 k-points) to 82 s (bands at 320 k-points) on 16 vCPUs (AMD EPYC), summing to 5.2 min.", "BoltzTraP2, band interpolation and Boltzmann transport (40 atoms, 13 bands, 242 irreducible k-points): 8 s on 4 vCPUs (Intel Xeon).", "Together these used 84 vCPU-minutes."]}}